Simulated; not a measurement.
{"formula": "Ti10NiSnSb4", "space_group": "I422", "property": "plasma frequency and Fermi velocity", "method": {"name": "r²SCAN", "program": "The DFT code and BoltzTraP2 26.3.1", "known_error": "In our tests on 28 metals, its plasma frequencies missed the measured ones by 13% in the median and were mostly too high, most of all in the magnets Fe and FeSn, at 1.7 and 2.6 times the measured."}, "notes": ["BoltzTraP2 interpolated the bands from 468 irreducible k-points. The sums over the Fermi surface are at 300 K, without spin–orbit coupling. The plasma frequency is Drude's, unscreened. All electrons are taken to have one mean free path λ, which isn't calculated. Correlations that make electrons heavier are left out."], "values": {"plasma_frequency_eV": 1.92, "rms_fermi_velocity_1e5_m_per_s": 1.82, "resistivity_times_mean_free_path_1e-16_ohm_m2": 27.0, "lowest_plasma_frequency_eV": 1.36, "highest_plasma_frequency_eV": 2.7, "resistivity_times_mean_free_path_along_best_axis_1e-16_ohm_m2": 15.0, "resistivity_times_mean_free_path_along_worst_axis_1e-16_ohm_m2": 45.3}, "structure": {"cell": {"a": 10.458, "c": 5.212}, "sites": [["Ti", "4c", 0, 0.5, 0], ["Ti", "16k", 0.0759, 0.2199, 0.2399], ["Ni", "2a", 0, 0, 0], ["Sn", "2b", 0, 0, 0.5], ["Sb", "8j", 0.1635, 0.6635, 0.25]], "relaxed_in": "r²SCAN", "starting_structure": "a calculated one, made by putting other elements into a structure from the Materials Project or the Crystallography Open Database and relaxing it with the learned potential PET-OMat"}, "ground_state": {"method": "r²SCAN", "program": "dft", "energy_above_hull_meV_per_atom": 7, "magnetic_order": "none"}, "notes_on_the_results": {"notes": ["The plasma frequency is 1.36 eV in the ab plane and 2.70 along c, with a root mean square of 1.92. On their own k-mesh, these sums have 0.76 states per eV and atom at the Fermi level.", "The resistivity times λ is 45.3 × 10⁻¹⁶ Ω m² in the ab plane and 15.0 along c, with a harmonic mean of 27.0."]}, "run_times": {"this_property": ["r²SCAN single point with band energies, 7 runs (16 atoms, 160 k-points): from 14 s (bands at 42 k-points) to 80 s (bands at 320 k-points) on 16 vCPUs (AMD EPYC), summing to 6.1 min.", "BoltzTraP2, band interpolation and Boltzmann transport, 4 runs (16 atoms, 11 bands): from 3 s (42 irreducible k-points) to 4 s (468 irreducible k-points) on 4 vCPUs (AMD EPYC), summing to 13 s.", "Together these used 99 vCPU-minutes."]}}